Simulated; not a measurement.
{"formula": "BiNiO3", "space_group": "P-1", "property": "surface energy and band edges", "of": {"face": "(0 0 1)", "terminations": ["O, with O at 0.34 Å and 2 Ni at 0.67 Å beneath it as cut", "Bi, with BiO2 at 0.28 Å beneath it as cut"]}, "method": {"name": "r²SCAN+U (U = 2.4 eV on Ni) on a slab, with HSE06 for the band edges that are marked so", "program": "dft"}, "notes": ["The slab's two sides differ, so its energy and stress are their means, and any pair of numbers is in the order of the terminations.", "With a U, the d or f electrons at a face may have several states, and no other was sought.", "The slab is bare and stoichiometric. A learned potential (PET-OMat) chose its cut and starting positions, from which r²SCAN+U relaxed it, with its middle held.", "The values leave out spin–orbit coupling.", "The remaining notes are on the crystal's structure and ground state.", "The measured crystal that matches it was made under high pressure, and may be only metastable at normal pressure.", "In our tests on oxides of divalent Mn or Ni, the gap in r²SCAN with a U was mostly too narrow, by up to 1.8 eV.", "r²SCAN+U can choose the wrong magnetic order, or give one to a crystal that really has none."], "caution": "Some of these results are doubtful; see the notes after them.", "values": {"mean_surface_energy_J_per_m2": null, "ionisation_energy_eV": null, "electron_affinity_eV": null}, "structure": {"cell": {"a": 5.403, "b": 5.666, "c": 7.735, "alpha": 87.88, "beta": 90.05, "gamma": 88.28}, "sites": [["Bi", "2i", 0.0087, 0.445, 0.2311], ["Bi", "2i", 0.4891, 0.9406, 0.2774], ["Ni", "1a", 0, 0, 0], ["Ni", "1b", 0, 0, 0.5], ["Ni", "1e", 0.5, 0.5, 0], ["Ni", "1h", 0.5, 0.5, 0.5], ["O", "2i", 0.1434, 0.965, 0.7494], ["O", "2i", 0.1658, 0.6719, 0.0306], ["O", "2i", 0.2152, 0.7302, 0.4128], ["O", "2i", 0.3169, 0.1658, 0.086], ["O", "2i", 0.3281, 0.1874, 0.4566], ["O", "2i", 0.3933, 0.422, 0.7589]], "relaxed_in": "r²SCAN+U (U = 2.4 eV on Ni)", "starting_structure": "a measured one from the Crystallography Open Database", "slab": {"atoms": 60, "thickness_A": 23.2, "surface_cell": {"a": 5.4, "b": 5.67, "gamma": 88.3}}}, "ground_state": {"method": "r²SCAN+U", "program": "dft", "energy_above_hull_meV_per_atom": 26, "magnetic_order": "ferrimagnetic"}, "notes_on_the_results": {"notes": ["The slab, or the cell that it's set against, may not have kept the crystal's state of spins and orbitals, since the slab has under a quarter of that cell's gap. So its figures are unreliable, and none is given as a value.", "The cut breaks 13.1 Bi–O (2.17 to 2.47 Å) and 6.5 Ni–O (2.08 to 2.12 Å) bonds per nm², besides 3.3 Bi–O (2.79 Å) contacts, for the two new faces together.", "The remaining notes are on the crystal's structure and ground state.", "Its opposed Ni moments are equal, as in an antiferromagnet, and it counts as ferrimagnetic only because no symmetry relates their sites."], "on_the_method": {"known_error": "None applies, since it gives no value."}}, "run_times": {"this_property": ["The learned potential PET-OMat, first guess at the structure, which DFT may not use (20 atoms): 13 s on 4 vCPUs (AMD EPYC).", "The learned potential PET-OMat, screening and relaxations of candidate slabs, 6 runs: from 71 s (at most 96 atoms, 1 face) to 5.7 min (at most 96 atoms, 14 faces) on 16 vCPUs, summing to 15 min.", "r²SCAN+U single point, 17 runs (spin-polarised): from 37 s (20 atoms, 140 k-points) to 19 min (60 atoms, 30 k-points, cell with vacuum) on 16 vCPUs, summing to 98 min.", "r²SCAN+U single point, 11 runs (spin-polarised): from 3.6 min (20 atoms, 840 k-points) to 3.9 h (120 atoms, 35 k-points, cell with vacuum) on 32 vCPUs, summing to 10 h.", "r²SCAN+U relaxation in a fixed cell, 5 runs (spin-polarised, cell with vacuum): from 9.8 min (40 atoms, 20 k-points, 7 steps) to 71 min (80 atoms, 9 k-points, 21 steps) on 16 vCPUs (AMD EPYC), summing to 3.1 h.", "r²SCAN+U relaxation in a fixed cell, 3 runs (120 atoms, 9 k-points, spin-polarised, cell with vacuum): from 32 min (7 steps) to 58 min (13 steps) on 32 vCPUs (AMD EPYC), summing to 2.1 h.", "r²SCAN+U single point with band energies, 3 runs (spin-polarised): from 32 s (20 atoms, 32 k-points, bands at 1 k-point) to 21 min (60 atoms, 30 k-points, bands at 38 k-points, cell with vacuum) on 16 vCPUs, summing to 23 min.", "r²SCAN+U single point with band energies, 3 runs (120 atoms, 12 k-points, bands at 17 k-points, spin-polarised, cell with vacuum): 12 to 19 min each on 32 vCPUs, summing to 43 min.", "HSE06 single point with band energies (20 atoms, 32 k-points, bands at 4 k-points, spin-polarised): 5.0 min on 16 vCPUs (AMD EPYC).", "HSE06 single point (40 atoms, 9 k-points, spin-polarised, cell with vacuum): 32 min on 16 vCPUs (AMD EPYC).", "HSE06 single point (80 atoms, 6 k-points, spin-polarised, cell with vacuum): 3.6 h on 32 vCPUs (AMD EPYC).", "r²SCAN+U single point, with its SCF unconverged, 2 runs (spin-polarised, cell with vacuum): 40 min (120 atoms, 12 k-points) and 51 min (60 atoms, 70 k-points) on 32 vCPUs (AMD EPYC).", "r²SCAN+U single point, out of memory (60 atoms, 70 k-points, spin-polarised, cell with vacuum): 8 s on 32 vCPUs (AMD EPYC).", "HSE06 single point, unfinished, 2 runs (80 atoms, 6 k-points, spin-polarised, cell with vacuum): 5.0 h each on 32 vCPUs (AMD EPYC).", "Together these used 1001 vCPU-hours.", "These runs were for 7 cuts of its faces together."]}}